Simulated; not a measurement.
{"formula": "CaGeF6", "space_group": "Fm-3m", "property": "effective masses", "method": {"name": "r²SCAN without spin–orbit coupling or phonons, as the bare bands' conductivity masses, averaged over each edge's carriers at 300 K", "program": "The DFT code and BoltzTraP2 26.3.1", "known_error": "We have no test on bands as narrow as its holes', whose masses depend strongly on the functional, and whose real carriers often hop as small polarons, while in our tests the electrons' masses of 12 semiconductors were 8% off HSE06's."}, "notes": ["The distance to the next band is the least at one k-point, among the states within 0.1 eV of the edge.", "The remaining notes are on the crystal's structure and ground state.", "The gap of a halide in r²SCAN is typically 25 to 35% too narrow, by our tests."], "caution": "The crystal's structure or ground state is in some doubt; see the notes after the results.", "values": {"electron_mass_mₑ": 0.69, "electron_density_of_states_mass_mₑ": 0.68, "effective_density_of_conduction_states_at_300_K_per_cm3": 1.4e+19, "conduction_bottom_at": "Γ", "distance_to_the_next_conduction_band_eV": 2.86, "hole_mass_mₑ": 5.9, "hole_density_of_states_mass_mₑ": 22, "effective_density_of_valence_states_at_300_K_per_cm3": 2.6e+21, "valence_top_at": "Γ", "distance_to_the_next_valence_band_eV": 0.0}, "structure": {"cell": {"a": 8.081}, "sites": [["Ca", "4a", 0, 0, 0], ["Ge", "4b", 0.5, 0.5, 0.5], ["F", "24e", 0.2776, 0, 0]], "relaxed_in": "r²SCAN", "starting_structure": "a calculated one from the Open Quantum Materials Database"}, "ground_state": {"method": "r²SCAN", "program": "dft", "energy_above_hull_meV_per_atom": 7, "magnetic_order": "none"}, "notes_on_the_results": {"notes": ["Three bands meet at the valence top, to within 5 meV.", "The remaining notes are on the crystal's structure and ground state.", "The crystal lies 7 meV per atom above another structure of this formula, one built by analogy with a form of CaSnF₆, in space group R-3."]}, "run_times": {"this_property": ["r²SCAN single point with band energies, 4 runs (8 atoms, 4×4×4 k-mesh): from 4 s (bands at 1 k-point) to 14 s (bands at 125 k-points) on 4 vCPUs (AMD EPYC), summing to 37 s.", "r²SCAN single point with band energies, 2 runs (8 atoms, 4×4×4 k-mesh, bands at 320 k-points): 7 to 12 s each on 16 vCPUs (AMD EPYC).", "BoltzTraP2, band interpolation and Boltzmann transport (8 atoms, 4 bands, 207 irreducible k-points): 6 s on 4 vCPUs (AMD EPYC).", "Together these used 7.9 vCPU-minutes."]}}